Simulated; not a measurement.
{"material": "amorphous SiO₂/largely crystalline HfO₂ with an oxide layer of 50% Dy and 50% Nb", "family": "dipole layers between amorphous silica and largely crystalline hafnia", "design": {"dopant": "Dy", "codopant": "Nb", "share": 50}, "added_cations_1e14_per_cm2": {"Dy": 3.63, "Nb": 3.63}, "method": "Learned potentials made this structure. NEP89 quenched the two films, and PET-MAD relaxed them, and then, with every mass set to 25 u, melted the middle of the stack at 5000 K, held it at 3200 K for 4.5 ps, cooled it to 1400 K in 9 ps and then to 100 K, and relaxed it. r²SCAN in our DFT code at 500 eV (PAW, Γ point, dipole correction) then relaxed it for up to 12 steps, towards 0.12 eV/Å. Atoms tagged 0 stayed where the potentials put them, and those tagged 2 moved as one body. The undoped stacks' and crystalline oxides' values were calculated beforehand in our DFT code, with the same PAW files. A threshold shift is the vacuum step of a blank, which is the same stack with a layer of HfO₂, less this stack's. The learned potential is poor for open 4f shells, so it melted Y in place of Dy, and only the DFT relaxation tells the two apart. There Dy is trivalent, with its 4f electrons held in the core, so their levels are left out of the gap.", "check_against_measurements": "This method missed its check: for six elements, differences between mean shifts were 0.32 V off, where 0.25 was allowed and predicting no change gives 0.44. That supports a large change's direction, and not its size. The other quantities are unchecked. Measured with Dy alone, in other stacks: about −0.25 V from a 1 nm cap, of which an unknown share reached the interface (Van Elshocht et al., Journal of Vacuum Science and Technology B 27, 209, 2009). No measured shift was compared for Nb.", "limits": "There is no silicon channel, gate metal or fixed charge, and the layer was put at the interface by hand. The potentials have no explicit long-range electrostatics. PET-MAD's energies favour large dipoles more than r²SCAN's do, so it probably exaggerates differences between layers. The slab's free faces can set its gap. The melt's height is fixed by an assumed volume for each oxide, which the added thickness mostly repeats.", "note": "This is one small glass. Its step scatters from glass to glass by 0.6 to 1.2 V, depending on the layer, so only the mean of many is a prediction. A state's shares are as our DFT code divides it among the atoms, and another division would give other shares.", "caution": "Some of these results are doubtful; see the notes after them.", "zero_of_the_shifts": "The blank only adds HfO₂ to HfO₂, which should shift nothing, yet its vacuum step lies 0.26 ± 0.05 V from that of the stack with no layer, for an unknown cause. So the zero of these shifts is unsure by about that much, and those from the blank were mostly more negative than the measured ones.", "threshold_shift_of_all_cells_V": {"mean": -0.308, "standard_error": 0.074, "cells": 126, "mean_from_the_stack_with_no_layer": -0.041}, "r2SCAN": {"vacuum_step_hafnia_less_silica_eV": -1.903, "slab_gap_eV": 2.742, "highest_filled_state_shares": {"O": 0.95, "Si": 0.04, "Hf": 0.0, "Nb": 0.0, "Dy": 0.01}, "lowest_empty_state_shares": {"O": 0.33, "Si": 0.01, "Hf": 0.04, "Nb": 0.63, "Dy": 0.01}, "threshold_shift_V": 0.332, "largest_force_left_eV_per_angstrom": 0.095, "dopants": {"Dy": {"effective_coordination_number": 5.22, "oxygen_bond_angstrom": 2.249, "share_of_its_oxygens_on_Si": 0.56, "share_of_its_oxygens_on_Hf": 0.22}, "Nb": {"effective_coordination_number": 4.39, "oxygen_bond_angstrom": 1.912, "share_of_its_oxygens_on_Si": 0.06, "share_of_its_oxygens_on_Hf": 0.56}}, "Si_O_Si_bridges": 43, "oxygens_on_one_Si": 10, "O_O_bonds": 0}, "structure_from_the_learned_potentials": {"cell_angstrom": [10.5, 10.5, 30.0], "elements": "O Si Si O O Si Si O O Si O O O O O O Si Si O O O O O Si O O O O O Si O O Si Si Si O O O O O Si O Si O O Si O Si O O O O O O Si Si Si O Si O Si O O O O O Si Si Si O O O O O O O Hf O O Hf Hf O Hf O Hf O O Hf O O O Hf O O Hf O Hf O O Hf O O O O Hf O O O Hf Hf O O O Hf O Hf O Hf O O O Hf O Hf O Hf O O O Hf O O Hf O O Hf O Hf O O O Hf O O O O O O O Nb O O O O Dy O O O Dy O Nb Dy O Nb Nb O O Dy", "tags": "011101101001001000001100111100000101100011010011010001100011010011011000122121121211212112122221111211222212211222212111211221121211122122112122111111111111111111111111", "positions_angstrom": [[3.617, 1.126, 7.63], [0.144, 1.768, 11.893], [7.911, 0.534, 12.083], [7.954, 0.698, 10.463], [2.63, 7.328, 5.804], [7.555, 5.971, 15.821], [3.043, 1.15, 11.645], [6.095, 4.151, 6.041], [6.492, 4.772, 15.482], [1.507, 3.139, 6.426], [9.418, 0.23, 6.258], [2.299, 8.494, 10.26], [2.141, 4.634, 6.187], [0.182, 6.115, 6.249], [6.033, 2.867, 10.427], [10.441, 2.784, 6.094], [6.279, 2.517, 6.231], [1.749, 6.162, 6.58], [7.219, 9.412, 7.109], [8.988, 1.961, 8.18], [3.445, 10.132, 12.052], [9.398, 1.032, 12.597], [2.459, 2.173, 5.53], [8.832, 9.543, 7.21], [5.928, 3.978, 12.944], [4.643, 8.002, 11.466], [5.845, 5.925, 10.748], [10.476, 8.509, 13.812], [9.32, 8.074, 6.814], [2.61, 7.685, 8.899], [4.846, 8.746, 6.57], [6.202, 2.205, 7.83], [6.778, 5.261, 7.031], [10.005, 4.689, 12.485], [9.443, 6.507, 7.185], [0.271, 3.268, 12.46], [6.832, 1.69, 12.621], [1.699, 2.822, 8.021], [9.465, 6.393, 8.817], [7.808, 2.2, 5.779], [0.555, 7.463, 12.728], [9.074, 5.345, 15.895], [3.26, 8.761, 6.347], [0.134, 7.5, 11.15], [5.09, 1.649, 5.514], [9.194, 1.832, 6.556], [2.862, 1.521, 10.087], [3.163, 8.602, 11.613], [9.324, 9.931, 8.709], [9.819, 5.023, 10.915], [3.969, 6.852, 9.213], [2.619, 8.9, 7.825], [6.53, 4.688, 8.531], [10.436, 1.482, 10.299], [5.684, 2.728, 11.994], [3.077, 2.262, 8.657], [6.088, 8.315, 7.477], [6.265, 6.781, 6.986], [9.462, 6.55, 10.445], [1.578, 1.153, 12.381], [3.602, 1.123, 5.999], [4.193, 2.111, 12.23], [8.343, 5.433, 6.686], [1.749, 6.509, 8.187], [7.521, 9.69, 12.806], [8.159, 7.02, 11.212], [5.746, 3.326, 8.908], [9.183, 0.903, 9.411], [5.253, 7.233, 10.117], [5.972, 8.356, 9.109], [3.092, 10.142, 5.497], [4.138, 3.494, 8.757], [7.133, 6.346, 17.307], [0.275, 7.917, 22.48], [0.323, 9.668, 24.435], [9.523, 1.094, 18.588], [1.689, 9.666, 22.96], [3.759, 4.662, 19.264], [6.71, 9.705, 20.867], [6.938, 2.659, 22.978], [0.153, 7.854, 20.326], [5.527, 0.914, 22.49], [8.212, 9.688, 18.897], [6.943, 0.922, 18.845], [9.53, 4.41, 24.07], [9.418, 2.709, 20.507], [8.382, 9.664, 24.5], [0.006, 4.536, 20.425], [9.275, 6.204, 20.712], [8.049, 4.409, 22.692], [7.42, 7.103, 14.673], [6.938, 6.16, 22.978], [3.125, 9.664, 24.494], [8.384, 6.164, 24.5], [1.689, 2.665, 22.957], [1.479, 9.646, 20.84], [5.375, 8.089, 20.339], [6.772, 8.208, 18.961], [6.073, 10.07, 15.923], [6.941, 9.661, 22.974], [4.182, 2.398, 20.375], [1.778, 0.944, 18.969], [5.568, 2.66, 24.45], [5.522, 4.409, 22.492], [1.688, 6.166, 22.96], [2.804, 7.917, 22.676], [0.942, 3.915, 18.677], [8.053, 7.911, 22.686], [9.528, 7.912, 24.07], [5.287, 4.185, 20.393], [9.529, 9.762, 20.412], [5.524, 7.905, 22.491], [8.383, 2.659, 24.503], [9.53, 0.913, 24.069], [5.569, 6.158, 24.451], [2.772, 9.633, 19.234], [0.273, 4.415, 22.478], [5.482, 0.827, 20.298], [0.377, 2.932, 16.158], [1.458, 8.123, 18.728], [0.325, 2.666, 24.436], [2.67, 2.886, 19.052], [9.061, 4.666, 18.723], [4.271, 4.414, 24.072], [5.568, 9.662, 24.441], [5.135, 4.131, 16.998], [1.32, 6.145, 20.801], [2.806, 0.914, 22.674], [6.702, 2.644, 20.806], [4.271, 7.913, 24.072], [3.926, 7.796, 18.903], [9.259, 7.828, 18.785], [0.215, 1.008, 20.341], [2.802, 4.418, 22.676], [0.324, 6.164, 24.436], [8.055, 2.661, 19.0], [0.277, 0.919, 22.478], [4.273, 0.912, 24.07], [1.458, 2.741, 20.867], [6.316, 6.129, 20.602], [8.055, 0.912, 22.683], [7.9, 6.414, 19.138], [3.126, 2.665, 24.487], [3.126, 6.167, 24.491], [8.742, 9.858, 16.94], [5.753, 2.399, 15.915], [3.96, 5.741, 16.764], [3.754, 2.705, 17.36], [8.511, 1.071, 15.026], [4.832, 0.772, 16.488], [0.626, 0.278, 15.884], [4.164, 9.729, 20.692], [2.598, 8.18, 16.172], [2.208, 7.954, 12.792], [6.91, 5.996, 12.573], [8.569, 4.522, 13.222], [0.393, 5.889, 13.176], [8.549, 2.858, 16.998], [7.91, 9.287, 14.867], [6.35, 3.969, 18.631], [2.652, 6.915, 17.439], [7.454, 2.991, 14.537], [4.393, 0.23, 18.363], [9.628, 1.098, 16.512], [10.302, 4.395, 17.031], [3.476, 0.404, 15.37], [1.121, 5.848, 17.007], [1.845, 9.601, 14.624]]}, "structure_after_r2SCAN": {"cell_angstrom": [10.5, 10.5, 30.0], "elements": "O Si Si O O Si Si O O Si O O O O O O Si Si O O O O O Si O O O O O Si O O Si Si Si O O O O O Si O Si O O Si O Si O O O O O O Si Si Si O Si O Si O O O O O Si Si Si O O O O O O O Hf O O Hf Hf O Hf O Hf O O Hf O O O Hf O O Hf O Hf O O Hf O O O O Hf O O O Hf Hf O O O Hf O Hf O Hf O O O Hf O Hf O Hf O O O Hf O O Hf O O Hf O Hf O O O Hf O O O O O O O Nb O O O O Dy O O O Dy O Nb Dy O Nb Nb O O Dy", "tags": "011101101001001000001100111100000101100011010011010001100011010011011000122121121211212112122221111211222212211222212111211221121211122122112122111111111111111111111111", "positions_angstrom": [[3.617, 1.126, 7.63], [0.166, 1.804, 11.851], [7.908, 0.591, 12.031], [7.948, 0.758, 10.42], [2.63, 7.328, 5.804], [7.65, 6.04, 15.66], [3.033, 1.148, 11.64], [6.095, 4.151, 6.041], [6.588, 4.84, 15.359], [1.507, 3.139, 6.426], [9.418, 0.23, 6.258], [2.321, 8.519, 10.251], [2.141, 4.634, 6.187], [0.182, 6.115, 6.249], [6.013, 2.859, 10.425], [10.441, 2.784, 6.094], [6.279, 2.517, 6.231], [1.749, 6.162, 6.58], [7.219, 9.412, 7.109], [8.988, 1.961, 8.18], [3.45, 10.135, 12.067], [9.354, 1.197, 12.549], [2.459, 2.173, 5.53], [8.832, 9.543, 7.21], [5.935, 3.971, 12.924], [4.662, 8.008, 11.46], [5.853, 5.926, 10.719], [10.492, 8.572, 13.756], [9.32, 8.074, 6.814], [2.61, 7.685, 8.899], [4.846, 8.746, 6.57], [6.202, 2.205, 7.83], [6.778, 5.261, 7.031], [10.088, 4.701, 12.424], [9.443, 6.507, 7.185], [0.402, 3.299, 12.399], [6.78, 1.669, 12.603], [1.699, 2.822, 8.021], [9.465, 6.393, 8.817], [7.808, 2.2, 5.779], [0.567, 7.494, 12.702], [9.164, 5.418, 15.699], [3.26, 8.761, 6.347], [0.156, 7.539, 11.125], [5.09, 1.649, 5.514], [9.194, 1.832, 6.556], [2.854, 1.51, 10.085], [3.185, 8.602, 11.599], [9.324, 9.931, 8.709], [9.964, 5.039, 10.853], [3.969, 6.852, 9.213], [2.619, 8.9, 7.825], [6.53, 4.688, 8.531], [10.471, 1.457, 10.272], [5.653, 2.723, 11.986], [3.077, 2.262, 8.657], [6.088, 8.315, 7.477], [6.265, 6.781, 6.986], [9.516, 6.551, 10.427], [1.559, 1.102, 12.38], [3.602, 1.123, 5.999], [4.153, 2.136, 12.232], [8.343, 5.433, 6.686], [1.749, 6.509, 8.187], [7.602, 9.712, 12.714], [8.206, 6.949, 11.214], [5.746, 3.326, 8.908], [9.198, 0.907, 9.394], [5.256, 7.236, 10.105], [5.972, 8.356, 9.109], [3.092, 10.142, 5.497], [4.138, 3.494, 8.757], [7.277, 6.511, 17.121], [0.315, 8.029, 22.272], [0.364, 9.78, 24.227], [9.569, 1.209, 18.426], [1.73, 9.779, 22.752], [3.825, 4.753, 19.014], [6.761, 9.83, 20.657], [6.979, 2.772, 22.771], [0.219, 7.966, 20.122], [5.568, 1.027, 22.282], [8.258, 9.792, 18.741], [6.985, 1.04, 18.63], [9.57, 4.523, 23.863], [9.465, 2.829, 20.317], [8.423, 9.776, 24.292], [0.068, 4.643, 20.219], [9.337, 6.301, 20.528], [8.09, 4.522, 22.484], [7.493, 7.151, 14.502], [6.979, 6.273, 22.77], [3.166, 9.777, 24.286], [8.424, 6.276, 24.292], [1.73, 2.778, 22.749], [1.535, 9.746, 20.632], [5.416, 8.187, 20.136], [6.827, 8.305, 18.791], [6.172, 10.125, 15.756], [6.982, 9.774, 22.766], [4.237, 2.507, 20.16], [1.826, 1.038, 18.769], [5.609, 2.772, 24.243], [5.563, 4.522, 22.284], [1.729, 6.279, 22.752], [2.845, 8.029, 22.468], [1.002, 3.994, 18.475], [8.093, 8.024, 22.479], [9.569, 8.025, 23.862], [5.339, 4.294, 20.174], [9.588, 9.88, 20.236], [5.564, 8.018, 22.284], [8.423, 2.772, 24.296], [9.571, 1.025, 23.861], [5.61, 6.27, 24.243], [2.821, 9.725, 19.026], [0.313, 4.527, 22.271], [5.525, 0.929, 20.085], [0.443, 3.016, 15.954], [1.518, 8.216, 18.531], [0.366, 2.778, 24.228], [2.727, 2.97, 18.837], [9.136, 4.776, 18.52], [4.312, 4.526, 23.864], [5.608, 9.774, 24.233], [5.157, 4.21, 16.802], [1.39, 6.245, 20.593], [2.847, 1.026, 22.466], [6.752, 2.762, 20.594], [4.312, 8.025, 23.864], [3.982, 7.876, 18.712], [9.313, 7.943, 18.625], [0.27, 1.12, 20.144], [2.843, 4.531, 22.468], [0.365, 6.276, 24.229], [8.109, 2.775, 18.805], [0.318, 1.032, 22.27], [4.313, 1.025, 23.863], [1.514, 2.85, 20.66], [6.366, 6.226, 20.413], [8.096, 1.024, 22.476], [7.967, 6.519, 18.969], [3.166, 2.777, 24.279], [3.166, 6.279, 24.284], [8.839, 9.927, 16.813], [5.834, 2.467, 15.78], [4.042, 5.855, 16.52], [3.791, 2.773, 17.152], [8.576, 1.1, 14.92], [4.932, 0.83, 16.308], [0.71, 0.363, 15.732], [4.212, 9.829, 20.486], [2.672, 8.316, 16.004], [2.224, 7.956, 12.766], [6.913, 5.971, 12.544], [8.628, 4.498, 13.097], [0.418, 5.921, 13.152], [8.628, 2.944, 16.802], [8.039, 9.296, 14.748], [6.408, 4.093, 18.414], [2.736, 7.008, 17.228], [7.535, 3.018, 14.431], [4.449, 0.313, 18.173], [9.712, 1.177, 16.364], [10.388, 4.484, 16.831], [3.575, 0.473, 15.19], [1.208, 5.937, 16.809], [1.916, 9.724, 14.435]]}, "notes_on_the_results": {"known_limit": "Where our DFT code holds a lanthanide's 4f shell in the core, it uses pslibrary's PAW files with an added f projector. That projector was set by agreement with VASP, so a repeat in VASP isn't wholly independent. "}, "run_times": ["melt and quench of 2 cells with the learned potential PET-MAD, 64 runs (168 atoms): 1,987 to 5,715 s each on 4 vCPUs (AMD EPYC, Intel Xeon).", "r²SCAN relaxation in our DFT code, 127 runs (168 atoms): 121 to 622 s each on 16 vCPUs (AMD EPYC, Intel Xeon).", "HSE06 single point in our DFT code, 4 runs (168 atoms): 424 to 1,151 s each on 16 vCPUs (AMD EPYC, Intel Xeon)."]}